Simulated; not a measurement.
{"formula": "CrZnAl2", "space_group": "P4/mmm", "property": "Bader charges", "method": {"name": "r²SCAN, with Bader's analysis of the density", "program": "our DFT code", "known_error": "In our tests on over 100 crystals, our DFT code's and VASP's mean charges of an element differed by 0.01 e in the median, and by about 0.3 e at most, in perchlorates, where our DFT code's match a calculation with all the electrons."}, "notes": ["A Bader charge is not an oxidation state: in a salt it's usually smaller, and in an alloy it also counts how the atoms share the space.", "Our own script averages the atoms' charges, and gives any maximum of the density on a bond between two like atoms of a non-metal or metalloid to those atoms.", "Electrons between the atoms, as in an electride, count as an atom's unless the density has a maximum there.", "The remaining notes are on the crystal's structure and ground state.", "r²SCAN puts the magnetic metals Cr, Fe and Co too low in energy beside many of their compounds, so one that has been made can seem unstable, most of all where that element is among its competing phases.", "r²SCAN can give a metal moments that are too large, or that the real one lacks, and can choose the wrong order."], "values": {"mean_charges_e": {"Cr": 0.07, "Zn": -0.81, "Al": 0.37}, "mean_basin_volumes_Å3": {"Cr": 14.3, "Zn": 16.9, "Al": 13.3}}, "structure": {"cell": {"a": 3.906, "c": 3.788}, "sites": [["Cr", "1a", 0, 0, 0], ["Zn", "1c", 0.5, 0.5, 0], ["Al", "2e", 0, 0.5, 0.5]], "relaxed_in": "r²SCAN", "starting_structure": "a calculated one from the Alexandria database"}, "ground_state": {"method": "r²SCAN", "program": "our DFT code", "energy_above_hull_meV_per_atom": 31, "magnetic_order": "ferromagnetic"}, "run_times": {"this_property": ["Our DFT code, r²SCAN single point with Bader charges (4 atoms, 3,456 k-points, spin-polarised): 53 s on 4 vCPUs (Intel Xeon)."]}}